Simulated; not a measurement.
{"formula": "Y6MgAg5", "space_group": "Immm", "property": "plasma frequency and Fermi velocity", "method": {"name": "r²SCAN", "program": "The DFT code and BoltzTraP2 26.3.1", "known_error": "In our tests on 28 metals, its plasma frequencies missed the measured ones by 13% in the median and were mostly too high, most of all in the magnets Fe and FeSn, at 1.7 and 2.6 times the measured."}, "notes": ["BoltzTraP2 interpolated the bands from 2236 irreducible k-points. The sums over the Fermi surface are at 300 K, without spin–orbit coupling. The plasma frequency is Drude's, unscreened. All electrons are taken to have one mean free path λ, which isn't calculated. Correlations that make electrons heavier are left out."], "structure": {"cell": {"a": 5.157, "b": 7.307, "c": 15.5}, "sites": [["Y", "4g", 0, 0.2602, 0], ["Y", "8l", 0, 0.2459, 0.3294], ["Mg", "2b", 0, 0.5, 0.5], ["Ag", "2c", 0.5, 0.5, 0], ["Ag", "4i", 0, 0, 0.1551], ["Ag", "4j", 0.5, 0, 0.3332]], "relaxed_in": "r²SCAN", "starting_structure": "a calculated one from the Alexandria database"}, "values": {"plasma_frequency_eV": 3.59, "rms_fermi_velocity_1e5_m_per_s": 4.48, "resistivity_times_mean_free_path_1e-16_ohm_m2": 17.8, "lowest_plasma_frequency_eV": 3.42, "highest_plasma_frequency_eV": 3.68, "resistivity_times_mean_free_path_along_best_axis_1e-16_ohm_m2": 17.2, "resistivity_times_mean_free_path_along_worst_axis_1e-16_ohm_m2": 19.2}, "ground_state": {"method": "r²SCAN", "program": "dft", "energy_above_hull_meV_per_atom": 10, "magnetic_order": "none"}, "notes_on_the_results": {"notes": ["The plasma frequency is 3.68 eV along c, 3.68 along a and 3.42 along b, with a root mean square of 3.59. On their own k-mesh, these sums have 0.60 states per eV and atom at the Fermi level.", "The resistivity times λ is 17.2 × 10⁻¹⁶ Ω m² along c, 17.2 along a and 19.2 along b, with a harmonic mean of 17.8."]}, "run_times": {"this_property": ["r²SCAN single point with band energies, 11 runs (12 atoms, 160 k-points): from 9 s (bands at 50 k-points) to 39 s (bands at 746 k-points) on 16 vCPUs (AMD EPYC), summing to 5.6 min.", "BoltzTraP2, band interpolation and Boltzmann transport, 5 runs (12 atoms, 9 bands): from 3 s (50 irreducible k-points) to 28 s (2,236 irreducible k-points) on 4 vCPUs (AMD EPYC), summing to 44 s.", "Together these used 93 vCPU-minutes."]}}